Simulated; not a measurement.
{"formula": "Ti4WIr3", "space_group": "I4/mmm", "property": "electric field gradients and quadrupole couplings", "method": {"name": "r²SCAN", "program": "dft", "known_error": "These runs use's own PAW data, which differ from the ground state's."}, "notes": ["The gradients are for atoms at rest. Vzz is the tensor's principal value of largest size. A coupling is the size of eQVzz/h, for the isotope's tabulated quadrupole moment Q (Stone, IAEA, INDC(NDS)-0833, 2021). A site's number counts its element's sites in the structure's order.", "Spin–orbit coupling is left out, which can move the gradients at and beside W and Ir. In our tests it moved some heavy elements' by next to nothing, and Bi's in Bi₂Se₃ by over half.", "We haven't compared a gradient at W with measurement, so the known error doesn't cover it."], "caution": "Some of these results are doubtful; see the notes after them.", "values": {"sites": {"Ti": {"Vzz_1e21_V_per_m2": 0.21, "asymmetry": 0.1, "isotope": "49Ti", "quadrupole_coupling_size_MHz": 1.23, "highest_NQR_line_MHz": 0.263}, "W": {"Vzz_1e21_V_per_m2": 1.01, "asymmetry": 0.0}, "Ir1": {"Vzz_1e21_V_per_m2": 15.0, "asymmetry": 0.0, "Vzz_axis": "along c", "isotope": "191Ir", "quadrupole_coupling_size_MHz": 296, "highest_NQR_line_MHz": 148}, "Ir2": {"Vzz_1e21_V_per_m2": -14.1, "asymmetry": 0.0, "Vzz_axis": "along c", "isotope": "191Ir", "quadrupole_coupling_size_MHz": 278, "highest_NQR_line_MHz": 139}}}, "structure": {"cell": {"a": 4.414, "c": 12.306}, "sites": [["Ti", "8g", 0, 0.5, 0.1243], ["W", "2a", 0, 0, 0], ["Ir", "2b", 0, 0, 0.5], ["Ir", "4e", 0, 0, 0.2524]], "relaxed_in": "r²SCAN", "starting_structure": "a calculated one from the Alexandria database"}, "ground_state": {"method": "r²SCAN", "program": "dft", "energy_above_hull_meV_per_atom": 0, "magnetic_order": "none"}, "notes_on_the_results": {"notes": ["By Löwdin's projections in the DFT code, Ir1's d orbitals hold 7.89 electrons, and dxy + dx²−y² − (dxz + dyz)/2 − dz² is +0.02, with z along the axis of Vzz; Ir2's d orbitals hold 8.02 electrons, and dxy + dx²−y² − (dxz + dyz)/2 − dz² is +0.04, with z along the axis of Vzz. These counts move charge from anions to cations, so they compare only between sites with like neighbours, and to about 0.03 electron. A positive imbalance makes Vzz more positive, but uneven p orbitals, which aren't counted, often outweigh it.", "The gradient at Ir1 and Ir2 is less sure than the known error says.", "At Ti and W, a coarser mesh of k-points may change the gradient by up to a quarter, or by 0.04 × 10²¹ V/m² where it is small."]}, "run_times": {"this_property": ["r²SCAN single point with electric field gradients (8 atoms, 4,000 k-points): 1.7 min on 4 vCPUs (Intel Xeon).", "r²SCAN single point with electric field gradients on a coarser k-mesh as a check (8 atoms, 1,600 k-points): 19 s on 4 vCPUs (Intel Xeon).", "r²SCAN single point (8 atoms, 800 k-points): 17 s on 4 vCPUs (AMD EPYC).", "Together these used 9.3 vCPU-minutes."]}}